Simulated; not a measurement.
{"formula": "CoMnGaSe4", "space_group": "P4_122", "property": "electric field gradients and quadrupole couplings", "method": {"name": "r²SCAN", "program": "dft", "known_error": "In our tests on 74 crystals, none a known magnet or with a U, 83 quadrupole couplings lay typically 10% from the measured ones, but small ones can be far off, and in four salts with nearly degenerate d orbitals Fe's Mössbauer splittings were mostly 1.6 to 3 times too large."}, "notes": ["The gradients are for atoms at rest. Vzz is the tensor's principal value of largest size. A coupling is the size of eQVzz/h, for the isotope's tabulated quadrupole moment Q (Stone, IAEA, INDC(NDS)-0833, 2021). A site's number counts its element's sites in the structure's order.", "The gradients are those of the magnetic state, whose order, uneven filling of the orbitals or slight distortion can give a site a gradient or an asymmetry that the structure's symmetry forbids. Where it makes a site's atoms differ, the largest is given. An NQR line leaves out the hyperfine field of that order, which would split it.", "The remaining notes are on the crystal's structure and ground state.", "r²SCAN can give a metal moments that are too large, or that the real one lacks, and can choose the wrong order."], "caution": "Some of these results are doubtful; see the notes after them.", "values": {"sites": {"Co": {"Vzz_1e21_V_per_m2": -1.54, "asymmetry": 0.13, "isotope": "59Co", "quadrupole_coupling_size_MHz": 15.6, "highest_NQR_line_MHz": 3.35}, "Mn": {"Vzz_1e21_V_per_m2": -0.7, "asymmetry": 0.54, "isotope": "55Mn", "quadrupole_coupling_size_MHz": 5.6, "highest_NQR_line_MHz": 1.6}, "Ga": {"Vzz_1e21_V_per_m2": 0.72, "asymmetry": 0.54, "Vzz_axis": "at 56° to its shortest bond (to Se)", "isotope": "69Ga", "quadrupole_coupling_size_MHz": 2.97, "highest_NQR_line_MHz": 1.56}, "Se1": {"Vzz_1e21_V_per_m2": 15.1, "asymmetry": 0.71}, "Se2": {"Vzz_1e21_V_per_m2": 19.6, "asymmetry": 0.71}}}, "structure": {"cell": {"a": 7.467, "c": 10.321}, "sites": [["Co", "4a", 0, 0.2434, 0], ["Mn", "4b", 0.5, 0.255, 0], ["Ga", "4c", 0.2404, 0.2404, 0.375], ["Se", "8d", 0.0243, 0.2365, 0.7666], ["Se", "8d", 0.2338, 0.4791, 1.0025]], "relaxed_in": "r²SCAN", "starting_structure": "a calculated one from the Open Quantum Materials Database"}, "ground_state": {"method": "r²SCAN", "program": "dft", "energy_above_hull_meV_per_atom": 67, "magnetic_order": "ferromagnetic"}, "notes_on_the_results": {"notes": ["By Löwdin's projections, Ga's p orbital along the axis of Vzz holds 0.56 electrons, and the two across it 0.57 each on average. These counts move charge from anions to cations, so they compare only between sites with like neighbours, and to about 0.03 electron. In our tests an imbalance of under 0.2 electron followed the gradient poorly.", "At Co, Mn, Se1 and Se2, a coarser mesh of k-points may change the gradient by up to a quarter, or by 0.04 × 10²¹ V/m² where it is small.", "The remaining notes are on the crystal's structure and ground state.", "The ground state's bands, in r²SCAN, touch or overlap only slightly, and that functional can close a real gap."]}, "run_times": {"this_property": ["r²SCAN single point with electric field gradients, 2 runs (28 atoms, spin-polarised): 3.5 min (96 k-points) and 6.5 min (245 k-points) on 16 vCPUs (Intel Xeon).", "r²SCAN single point (28 atoms, 150 k-points, spin-polarised): 8.5 min on 16 vCPUs (Intel Xeon).", "Together these used 4.9 vCPU-hours."]}}